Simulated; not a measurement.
{"formula": "Mg3AuZn2", "space_group": "Cmmm", "property": "plasma frequency and Fermi velocity", "method": {"name": "r²SCAN", "program": "The DFT code and BoltzTraP2 26.3.1", "known_error": "In our tests on 28 metals, its plasma frequencies missed the measured ones by 13% in the median and were mostly too high, most of all in the magnets Fe and FeSn, at 1.7 and 2.6 times the measured."}, "notes": ["BoltzTraP2 interpolated the bands from 2194 irreducible k-points. The sums over the Fermi surface are at 300 K, without spin–orbit coupling. The plasma frequency is Drude's, unscreened. All electrons are taken to have one mean free path λ, which isn't calculated. Correlations that make electrons heavier are left out."], "structure": {"cell": {"a": 4.551, "b": 13.676, "c": 3.348}, "sites": [["Mg", "2a", 0, 0, 0], ["Mg", "4i", 0, 0.3363, 0], ["Au", "2c", 0.5, 0, 0.5], ["Zn", "4j", 0, 0.1703, 0.5]], "relaxed_in": "r²SCAN", "starting_structure": "a calculated one from the Alexandria database"}, "values": {"plasma_frequency_eV": 8.0, "rms_fermi_velocity_1e5_m_per_s": 12.3, "resistivity_times_mean_free_path_1e-16_ohm_m2": 9.86, "lowest_plasma_frequency_eV": 7.97, "highest_plasma_frequency_eV": 8.04, "resistivity_times_mean_free_path_along_best_axis_1e-16_ohm_m2": 9.74, "resistivity_times_mean_free_path_along_worst_axis_1e-16_ohm_m2": 10.1}, "ground_state": {"method": "r²SCAN", "program": "dft", "energy_above_hull_meV_per_atom": 75, "magnetic_order": "none"}, "notes_on_the_results": {"notes": ["The plasma frequency is 8.04 eV along c, 7.98 along b and 7.97 along a, with a root mean square of 8.00. On their own k-mesh, these sums have 0.28 states per eV and atom at the Fermi level.", "The resistivity times λ is 9.74 × 10⁻¹⁶ Ω m² along c, 9.78 along a and 10.1 along b, with a harmonic mean of 9.86."]}, "run_times": {"this_property": ["r²SCAN single point with band energies (6 atoms, 384 k-points, bands at 132 k-points): 12 s on 4 vCPUs (AMD EPYC).", "r²SCAN single point with band energies, 7 runs (6 atoms, 384 k-points): from 6 s (bands at 318 k-points) to 11 s (bands at 1,097 k-points) on 16 vCPUs (AMD EPYC), summing to 60 s.", "BoltzTraP2, band interpolation and Boltzmann transport, 4 runs (6 atoms, 5 bands): from 11 s (132 irreducible k-points) to 32 s (2,194 irreducible k-points) on 4 vCPUs (Intel Xeon), summing to 69 s.", "Together these used 21 vCPU-minutes."]}}